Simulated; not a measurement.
{"formula": "CaNb4O8", "space_group": "Cm", "property": "Bader charges", "method": {"name": "r²SCAN, with Bader's analysis of the density", "program": "our DFT code", "known_error": "In our tests on over 100 crystals, our DFT code's and VASP's mean charges of an element differed by 0.01 e in the median, and by about 0.3 e at most, in perchlorates, where our DFT code's match a calculation with all the electrons."}, "notes": ["Sites are numbered by element in the order of the structure's list, and are given only where an element's atoms differ by 0.05 e or more.", "A Bader charge is not an oxidation state: in a salt it's usually smaller, and in an alloy it also counts how the atoms share the space.", "Our own script averages the atoms' charges, and gives any maximum of the density on a bond between two like atoms of a non-metal or metalloid to those atoms.", "Electrons between the atoms, as in an electride, count as an atom's unless the density has a maximum there."], "structure": {"cell": {"a": 9.67, "b": 10.314, "c": 9.663, "beta": 95.02}, "sites": [["Ca", "2a", 0, 0, 0], ["Ca", "2a", 0.2537, 0, 0.249], ["Ca", "2a", 0.5295, 0, 0.5254], ["Nb", "2a", 0.0277, 0, 0.5276], ["Nb", "2a", 0.2278, 0, 0.7263], ["Nb", "2a", 0.5312, 0, 0.0255], ["Nb", "2a", 0.7295, 0, 0.2258], ["Nb", "4b", 0.0138, 0.2168, 0.7413], ["Nb", "4b", 0.0177, 0.2813, 0.242], ["Nb", "4b", 0.2423, 0.2818, 0.0094], ["Nb", "4b", 0.2462, 0.2176, 0.5168], ["O", "4b", 0.0832, 0.3605, 0.8953], ["O", "4b", 0.0939, 0.1328, 0.3906], ["O", "4b", 0.1293, 0.1674, 0.1271], ["O", "4b", 0.1318, 0.3238, 0.6287], ["O", "4b", 0.1674, 0.1312, 0.8655], ["O", "4b", 0.1723, 0.3654, 0.3645], ["O", "4b", 0.3665, 0.366, 0.1659], ["O", "4b", 0.3688, 0.1319, 0.669], ["O", "4b", 0.3806, 0.3325, 0.8806], ["O", "4b", 0.385, 0.1562, 0.3796], ["O", "4b", 0.393, 0.1322, 0.0909], ["O", "4b", 0.3986, 0.3598, 0.58]], "relaxed_in": "r²SCAN", "starting_structure": "a calculated one from the Materials Project"}, "values": {"mean_charges_e": {"Ca": 1.61, "Nb": 2.13, "O": -1.26}, "charges_of_unlike_sites_e": {"Nb1": 1.63, "Nb2": 1.49, "Nb3": 1.63, "Nb4": 1.53, "Nb5": 2.43, "Nb6": 2.38, "Nb7": 2.41, "Nb8": 2.41, "O1": -1.22, "O2": -1.28, "O3": -1.28, "O4": -1.21, "O5": -1.28, "O6": -1.28, "O7": -1.29, "O8": -1.27, "O9": -1.24, "O10": -1.33, "O11": -1.28, "O12": -1.23}, "mean_basin_volumes_Å3": {"Ca": 11.5, "Nb": 11.9, "O": 12.6}}, "ground_state": {"method": "r²SCAN", "program": "our DFT code", "energy_above_hull_meV_per_atom": 0, "magnetic_order": "none"}, "run_times": {"this_property": ["Our DFT code, r²SCAN single point with Bader charges (39 atoms, 192 k-points): 78 s on 16 vCPUs (AMD EPYC)."]}}